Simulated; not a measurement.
{"formula": "TaAu8", "space_group": "I4/mmm", "property": "relaxed structure and formation energy", "method": {"name": "r²SCAN", "program": "dft", "known_error": "On alloys and other crystals with few anions or none in our tests, it missed measured formation enthalpies by 0.05 eV per atom and volumes by 1.5% on average. Its competing phases and elements may have used any of our builds. Put on one zero, their energies agreed within 0.13 meV per atom in nine of ten, but about one magnetic run in fifty ended in another state."}, "notes": ["A learned potential took the relaxation's first steps, and DFT finished it. No distortion of lower symmetry was looked for, except any that an order of spins or orbitals brings, so the crystal may be unstable against one.", "The values with spin–orbit coupling rest on a further run, with no atom moved. All the others leave it out.", "The hull is built from a list of measured and predicted phases of these elements, in the same method. Most of those were relaxed by a learned potential and then loosely by DFT, which in a few left the potential's cell as it was.", "In our tests the cohesive energies of 22 transition metals missed by 0.4 eV per atom on average, and a compound carries its elements' errors in proportion.", "The states at the Fermi level are averaged over about 0.1 eV.", "A label such as Au1 counts that element's sites, in the structure's order.", "The formation energy is relative to bcc Ta and fcc Au.", "Our list of phases has no other structure of this formula, so none was compared."], "structure": {"cell": {"a": 10.552, "c": 2.874}, "sites": [["Ta", "2a", 0, 0, 0], ["Au", "8h", 0.3362, 0.3362, 0], ["Au", "8i", 0.3343, 0, 0]], "relaxed_in": "r²SCAN", "before_relaxation": {"source": "a calculated one from the Alexandria database", "space_group": "I4/mmm", "cell": {"a": 10.649, "c": 2.897}, "sites": [["Ta", "2a", 0, 0, 0], ["Au", "8h", 0.3364, 0.3364, 0], ["Au", "8i", 0.3343, 0, 0]]}}, "values": {"formation_energy_eV_per_atom": 0.044, "energy_above_hull_meV_per_atom": 78, "cohesive_energy_eV_per_atom": 3.88, "band_gap_eV": 0.0, "states_at_fermi_level_per_eV_per_atom": 0.39, "unenhanced_sommerfeld_coefficient_mJ_per_K2_per_mol_of_atoms": 0.92, "density_g_per_cm3": 18.23, "volume_Å3_per_atom": 17.78, "magnetic_order": "none", "formation_energy_with_spin_orbit_eV_per_atom": 0.036, "band_gap_with_spin_orbit_eV": 0.0, "states_at_fermi_level_with_spin_orbit_per_eV_per_atom": 0.41, "dimensions_of_bonding": 3, "is_polar": false, "nearest_neighbours_Å": {"Ta–Au": 2.84, "Au–Au": 2.86}, "neighbours": {"Ta": "8 Au at 2.84 Å and 2 Ta at 2.87 Å", "Au1": "2 Ta at 2.84 Å and 8 Au (2 at 2.87, 4 at 2.88 and 2 at 2.95 Å)", "Au2": "10 Au (4 at 2.86, 2 at 2.87 and 4 at 2.88 Å)"}, "lowest_mixture_of_other_formulas": [{"formula": "TaAu4", "space_group": "I4/mmm", "share_of_atoms": 0.556, "formation_energy_eV_per_atom": -0.062, "structure_is_from": "Alexandria"}, {"formula": "Au", "share_of_atoms": 0.444}], "energy_above_that_mixture_meV_per_atom": 78}, "notes_on_the_results": {"notes": ["No lower state came from starting with parallel or opposed spins."]}, "run_times": {"relaxation_and_ground_state": ["The learned potential PET-MAD, first guess at the structure, which DFT may not use (9 atoms): 11 s on 4 vCPUs (Intel Xeon).", "r²SCAN single point, 9 runs: from 8 s (9 atoms, 192 k-points, light settings) to 56 s (18 atoms, 96 k-points, spin-polarised, light settings) on 4 vCPUs, summing to 3.9 min.", "r²SCAN relaxation, 2 runs (9 atoms): 30 s (375 k-points, 7 steps) and 40 s (648 k-points, 5 steps) on 4 vCPUs (Intel Xeon 6975P-C).", "r²SCAN single point with band energies (9 atoms, 375 k-points, bands at 159 k-points): 32 s on 4 vCPUs (Intel Xeon 6975P-C).", "r²SCAN single point with density of states (9 atoms, 135 k-points, 1,080-point k-mesh for the density of states): 9 s on 4 vCPUs (AMD EPYC 9R45).", "r²SCAN+SOC single point with density of states (9 atoms, 135 k-points, 1,080-point k-mesh for the density of states): 22 s on 16 vCPUs (AMD EPYC).", "Together these used 29 vCPU-minutes."]}}